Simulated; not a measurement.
{"material": "amorphous Nb₀.₈Ba₀.₂O₁.₆N₀.₄ on 4H-SiC", "family": "amorphous insulators on GaN and silicon carbide", "design": {"channel": "4H-SiC", "host": "Nb", "guest": "Ba", "share": 0.2, "nitrogen": 0.2}, "what": "one periodic stack of amorphous Nb₀.₈Ba₀.₂O₁.₆N₀.₄ and 4H-SiC(0001), with two interfaces", "formula": "Ba6Nb24C120H24N14O57Si120", "method": "Quenched from the melt with the learned potential PET-MAD, and partly relaxed in r²SCAN with the channel's inner planes held. The barriers use this stack's line-up, HSE06 edges for the channel, and dielectric-dependent PBE0 edges for the vibrating glass. The channel is two mirrored halves, whose backs are capped with hydrogen and face each other across a gap.", "check_against_measurements": {"summary": "Barriers for holes were compared with 18 photoemission values from three groups, mostly of simple oxides on GaN. A change of insulator within one group's values was 0.63 eV off, against 1.03 eV for predicting no change, but among the metal oxides alone it was hardly better than predicting no change. Barriers for electrons failed the same check (1.6 eV off, no better than no change), and oxynitrides, the interface's own dipole and the other properties are unchecked.", "properties": {"barrier for holes": {"bar": "missed, with an error in a change of 0.63 eV, where 0.5 was allowed and predicting no change gives 1.03", "least_change_taken_as_resolved": "0.65 eV"}}, "failed": {"barrier for electrons": "an error in a change of 1.63 eV, against a bar of 0.50 and 1.60 for predicting no change"}}, "known_limit": "Against 12 measured cases on GaN and SiC, ten of this method's conduction edges were within about 0.8 eV, as often high as low. MgO's was about 3 eV too low, and that of an oxide of Al and Ti 1.5 eV too high. So a change in the barrier for electrons between insulators was no better than predicting none.", "caveats": ["By our own rule, a cell is partly crystallised if its cations' strongest Bragg peak is over half a perfect crystal's. Glassy ones have 0.15 to 0.4 of it, and some lie between.", "The hybrid's gaps of these glasses can miss those of real films by about 2 eV either way. Silica's is 9.9 eV against a measured 8.9 (Afanas'ev and Stesmans, 2000), and MgO's barriers on GaN are 2.3 eV for holes and 0.1 for electrons, against a measured 1.2 and 2.8 (Supardan and colleagues, 2019)."], "quench_ps": 14.1, "partly_crystallised": false, "strongest_bragg_peak_of_the_cations": 0.281, "barriers_ev": {"electrons": -0.403, "holes": 1.454}, "r2scan_gap_at_one_k_point_ev": 0.872, "largest_force_left_ev_angstrom": 0.551, "structure_from_learned_potential": {"lattice_angstrom": [[9.228, 5.328, 0.0], [-9.228, 5.328, 0.0], [0.0, 0.0, 47.111]], "sites_fractional": [["Si", 0.9991, 0.5006, 0.583], ["Si", 0.165, 0.8353, 0.5844], ["Si", 0.997, 0.0024, 0.5805], ["Si", 0.1647, 0.3364, 0.5801], ["Si", 0.3416, 0.6735, 0.5844], ["Si", 0.3255, 0.1687, 0.5818], ["Si", 0.4971, 0.502, 0.5801], ["Si", 0.6674, 0.8354, 0.5792], ["Si", 0.5033, 0.0062, 0.582], ["Si", 0.666, 0.3361, 0.5818], ["Si", 0.8304, 0.6671, 0.5817], ["Si", 0.8308, 0.1667, 0.5803], ["C", 0.1691, 0.6687, 0.5711], ["C", 0.3322, 0.0027, 0.5699], ["C", 0.1629, 0.1686, 0.5675], ["C", 0.3326, 0.5045, 0.5682], ["C", 0.5006, 0.8386, 0.5683], ["C", 0.4973, 0.334, 0.5683], ["C", 0.665, 0.6662, 0.5675], ["C", 0.8329, 0.0021, 0.567], ["C", 0.6664, 0.171, 0.5678], ["C", 0.8334, 0.5016, 0.569], ["C", 0.9987, 0.8342, 0.5686], ["C", 0.998, 0.3352, 0.5684], ["Si", 0.1674, 0.6672, 0.5296], ["Si", 0.3328, 0.0002, 0.529], ["Si", 0.1662, 0.1668, 0.5278], ["Si", 0.3333, 0.5015, 0.5282], ["Si", 0.4993, 0.8341, 0.5283], ["Si", 0.4995, 0.3331, 0.5282], ["Si", 0.6665, 0.6663, 0.5278], ["Si", 0.8334, 0.0004, 0.5276], ["Si", 0.6663, 0.1674, 0.5281], ["Si", 0.8336, 0.5002, 0.5285], ["Si", 0.9999, 0.8331, 0.5286], ["Si", 0.9996, 0.334, 0.5282], ["C", 0.1667, 0.5, 0.515], ["C", 0.3333, 0.8333, 0.515], ["C", 0.1667, 1.0, 0.515], ["C", 0.3333, 0.3333, 0.515], ["C", 0.5, 0.6667, 0.515], ["C", 0.5, 0.1667, 0.515], ["C", 0.6667, 0.5, 0.515], ["C", 0.8333, 0.8333, 0.515], ["C", 0.6667, 1.0, 0.515], ["C", 0.8333, 0.3333, 0.515], ["C", 0.0, 0.6667, 0.515], ["C", 0.0, 0.1667, 0.515], ["Si", 0.1667, 0.5, 0.4748], ["Si", 0.3333, 0.8333, 0.4748], ["Si", 0.1667, 1.0, 0.4748], ["Si", 0.3333, 0.3333, 0.4748], ["Si", 0.5, 0.6667, 0.4748], ["Si", 0.5, 0.1667, 0.4748], ["Si", 0.6667, 0.5, 0.4748], ["Si", 0.8333, 0.8333, 0.4748], ["Si", 0.6667, 1.0, 0.4748], ["Si", 0.8333, 0.3333, 0.4748], ["Si", 0.0, 0.6667, 0.4748], ["Si", 0.0, 0.1667, 0.4748], ["C", 0.1667, 0.6667, 0.4614], ["C", 0.3333, 0.0, 0.4614], ["C", 0.1667, 0.1667, 0.4614], ["C", 0.3333, 0.5, 0.4614], ["C", 0.5, 0.8333, 0.4614], ["C", 0.5, 0.3333, 0.4614], ["C", 0.6667, 0.6667, 0.4614], ["C", 0.8333, 0.0, 0.4614], ["C", 0.6667, 0.1667, 0.4614], ["C", 0.8333, 0.5, 0.4614], ["C", 0.0, 0.8333, 0.4614], ["C", 0.0, 0.3333, 0.4614], ["Si", 0.1667, 0.6667, 0.4213], ["Si", 0.3333, 0.0, 0.4213], ["Si", 0.1667, 0.1667, 0.4213], ["Si", 0.3333, 0.5, 0.4213], ["Si", 0.5, 0.8333, 0.4213], ["Si", 0.5, 0.3333, 0.4213], ["Si", 0.6667, 0.6667, 0.4213], ["Si", 0.8333, 0.0, 0.4213], ["Si", 0.6667, 0.1667, 0.4213], ["Si", 0.8333, 0.5, 0.4213], ["Si", 0.0, 0.8333, 0.4213], ["Si", 0.0, 0.3333, 0.4213], ["C", 1.0, 0.5, 0.4081], ["C", 0.1667, 0.8333, 0.4081], ["C", 0.0, 0.0, 0.4081], ["C", 0.1667, 0.3333, 0.4081], ["C", 0.3333, 0.6667, 0.4081], ["C", 0.3333, 0.1667, 0.4081], ["C", 0.5, 0.5, 0.4081], ["C", 0.6667, 0.8333, 0.4081], ["C", 0.5, 1.0, 0.4081], ["C", 0.6667, 0.3333, 0.4081], ["C", 0.8333, 0.6667, 0.4081], ["C", 0.8333, 0.1667, 0.4081], ["Si", 1.0, 0.5, 0.3679], ["Si", 0.1667, 0.8333, 0.3679], ["Si", 0.0, 0.0, 0.3679], ["Si", 0.1667, 0.3333, 0.3679], ["Si", 0.3333, 0.6667, 0.3679], ["Si", 0.3333, 0.1667, 0.3679], ["Si", 0.5, 0.5, 0.3679], ["Si", 0.6667, 0.8333, 0.3679], ["Si", 0.5, 1.0, 0.3679], ["Si", 0.6667, 0.3333, 0.3679], ["Si", 0.8333, 0.6667, 0.3679], ["Si", 0.8333, 0.1667, 0.3679], ["C", 0.1667, 0.6667, 0.3545], ["C", 0.3333, 0.0, 0.3545], ["C", 0.1667, 0.1667, 0.3545], ["C", 0.3333, 0.5, 0.3545], ["C", 0.5, 0.8333, 0.3545], ["C", 0.5, 0.3333, 0.3545], ["C", 0.6667, 0.6667, 0.3545], ["C", 0.8333, 0.0, 0.3545], ["C", 0.6667, 0.1667, 0.3545], ["C", 0.8333, 0.5, 0.3545], ["C", 0.0, 0.8333, 0.3545], ["C", 0.0, 0.3333, 0.3545], ["H", 0.1667, 0.6667, 0.3318], ["H", 0.3333, 0.0, 0.3318], ["H", 0.1667, 0.1667, 0.3318], ["H", 0.3333, 0.5, 0.3318], ["H", 0.5, 0.8333, 0.3318], ["H", 0.5, 0.3333, 0.3318], ["H", 0.6667, 0.6667, 0.3318], ["H", 0.8333, 0.0, 0.3318], ["H", 0.6667, 0.1667, 0.3318], ["H", 0.8333, 0.5, 0.3318], ["H", 0.0, 0.8333, 0.3318], ["H", 0.0, 0.3333, 0.3318], ["Si", 0.002, 0.5019, 0.9993], ["Si", 0.1669, 0.8328, 0.9986], ["Si", 0.9989, 0.0031, 0.9998], ["Si", 0.1705, 0.3357, 0.9995], ["Si", 0.3353, 0.6688, 0.0008], ["Si", 0.333, 0.1677, 0.9986], ["Si", 0.5012, 0.5025, 0.9996], ["Si", 0.6655, 0.8346, 0.0005], ["Si", 0.4993, 0.0017, 0.0008], ["Si", 0.6662, 0.333, 0.9996], ["Si", 0.8321, 0.6674, 1.0], ["Si", 0.8317, 0.1665, 0.9996], ["C", 0.1676, 0.6678, 0.0133], ["C", 0.3314, 0.9999, 0.013], ["C", 0.1661, 0.1678, 0.0131], ["C", 0.3352, 0.502, 0.0135], ["C", 0.5002, 0.8346, 0.0141], ["C", 0.5008, 0.3358, 0.0126], ["C", 0.6663, 0.6681, 0.0135], ["C", 0.8321, 0.0008, 0.0135], ["C", 0.6672, 0.1681, 0.0137], ["C", 0.8342, 0.5008, 0.0126], ["C", 0.0006, 0.8351, 0.0122], ["C", 0.0006, 0.3337, 0.0122], ["Si", 0.1669, 0.6671, 0.0533], ["Si", 0.3326, 0.9998, 0.053], ["Si", 0.1665, 0.1668, 0.0531], ["Si", 0.3338, 0.5002, 0.0534], ["Si", 0.5, 0.8335, 0.0537], ["Si", 0.5001, 0.3338, 0.0529], ["Si", 0.6664, 0.6667, 0.0534], ["Si", 0.8331, 0.0002, 0.0534], ["Si", 0.6668, 0.167, 0.0535], ["Si", 0.8335, 0.5, 0.053], ["Si", 0.0005, 0.8339, 0.0529], ["Si", 0.0001, 0.3333, 0.0529], ["C", 0.1667, 0.5, 0.0667], ["C", 0.3333, 0.8333, 0.0667], ["C", 0.1667, 1.0, 0.0667], ["C", 0.3333, 0.3333, 0.0667], ["C", 0.5, 0.6667, 0.0667], ["C", 0.5, 0.1667, 0.0667], ["C", 0.6667, 0.5, 0.0667], ["C", 0.8333, 0.8333, 0.0667], ["C", 0.6667, 1.0, 0.0667], ["C", 0.8333, 0.3333, 0.0667], ["C", 0.0, 0.6667, 0.0667], ["C", 0.0, 0.1667, 0.0667], ["Si", 0.1667, 0.5, 0.1069], ["Si", 0.3333, 0.8333, 0.1069], ["Si", 0.1667, 1.0, 0.1069], ["Si", 0.3333, 0.3333, 0.1069], ["Si", 0.5, 0.6667, 0.1069], ["Si", 0.5, 0.1667, 0.1069], ["Si", 0.6667, 0.5, 0.1069], ["Si", 0.8333, 0.8333, 0.1069], ["Si", 0.6667, 1.0, 0.1069], ["Si", 0.8333, 0.3333, 0.1069], ["Si", 0.0, 0.6667, 0.1069], ["Si", 0.0, 0.1667, 0.1069], ["C", 0.1667, 0.6667, 0.1203], ["C", 0.3333, 0.0, 0.1203], ["C", 0.1667, 0.1667, 0.1203], ["C", 0.3333, 0.5, 0.1203], ["C", 0.5, 0.8333, 0.1203], ["C", 0.5, 0.3333, 0.1203], ["C", 0.6667, 0.6667, 0.1203], ["C", 0.8333, 0.0, 0.1203], ["C", 0.6667, 0.1667, 0.1203], ["C", 0.8333, 0.5, 0.1203], ["C", 0.0, 0.8333, 0.1203], ["C", 0.0, 0.3333, 0.1203], ["Si", 0.1667, 0.6667, 0.1603], ["Si", 0.3333, 0.0, 0.1603], ["Si", 0.1667, 0.1667, 0.1603], ["Si", 0.3333, 0.5, 0.1603], ["Si", 0.5, 0.8333, 0.1603], ["Si", 0.5, 0.3333, 0.1603], ["Si", 0.6667, 0.6667, 0.1603], ["Si", 0.8333, 0.0, 0.1603], ["Si", 0.6667, 0.1667, 0.1603], ["Si", 0.8333, 0.5, 0.1603], ["Si", 0.0, 0.8333, 0.1603], ["Si", 0.0, 0.3333, 0.1603], ["C", 1.0, 0.5, 0.1736], ["C", 0.1667, 0.8333, 0.1736], ["C", 0.0, 0.0, 0.1736], ["C", 0.1667, 0.3333, 0.1736], ["C", 0.3333, 0.6667, 0.1736], ["C", 0.3333, 0.1667, 0.1736], ["C", 0.5, 0.5, 0.1736], ["C", 0.6667, 0.8333, 0.1736], ["C", 0.5, 1.0, 0.1736], ["C", 0.6667, 0.3333, 0.1736], ["C", 0.8333, 0.6667, 0.1736], ["C", 0.8333, 0.1667, 0.1736], ["Si", 1.0, 0.5, 0.2138], ["Si", 0.1667, 0.8333, 0.2138], ["Si", 0.0, 0.0, 0.2138], ["Si", 0.1667, 0.3333, 0.2138], ["Si", 0.3333, 0.6667, 0.2138], ["Si", 0.3333, 0.1667, 0.2138], ["Si", 0.5, 0.5, 0.2138], ["Si", 0.6667, 0.8333, 0.2138], ["Si", 0.5, 1.0, 0.2138], ["Si", 0.6667, 0.3333, 0.2138], ["Si", 0.8333, 0.6667, 0.2138], ["Si", 0.8333, 0.1667, 0.2138], ["C", 0.1667, 0.6667, 0.2272], ["C", 0.3333, 0.0, 0.2272], ["C", 0.1667, 0.1667, 0.2272], ["C", 0.3333, 0.5, 0.2272], ["C", 0.5, 0.8333, 0.2272], ["C", 0.5, 0.3333, 0.2272], ["C", 0.6667, 0.6667, 0.2272], ["C", 0.8333, 0.0, 0.2272], ["C", 0.6667, 0.1667, 0.2272], ["C", 0.8333, 0.5, 0.2272], ["C", 0.0, 0.8333, 0.2272], ["C", 0.0, 0.3333, 0.2272], ["H", 0.1667, 0.6667, 0.2499], ["H", 0.3333, 0.0, 0.2499], ["H", 0.1667, 0.1667, 0.2499], ["H", 0.3333, 0.5, 0.2499], ["H", 0.5, 0.8333, 0.2499], ["H", 0.5, 0.3333, 0.2499], ["H", 0.6667, 0.6667, 0.2499], ["H", 0.8333, 0.0, 0.2499], ["H", 0.6667, 0.1667, 0.2499], ["H", 0.8333, 0.5, 0.2499], ["H", 0.0, 0.8333, 0.2499], ["H", 0.0, 0.3333, 0.2499], ["O", 0.1939, 0.5188, 0.9196], ["O", 0.5044, 0.5182, 0.964], ["O", 0.3285, 0.8135, 0.9191], ["N", 0.6916, 0.9466, 0.6638], ["Nb", 0.5526, 0.7658, 0.6469], ["O", 0.3438, 0.5601, 0.7877], ["O", 0.6605, 0.8335, 0.9653], ["Nb", 0.9941, 0.8456, 0.6356], ["O", 0.1216, 0.846, 0.7657], ["N", 0.8068, 0.5176, 0.6723], ["Nb", 0.7343, 0.4474, 0.7743], ["O", 0.5202, 0.0281, 0.617], ["N", 0.6177, 0.8037, 0.8249], ["O", 0.1751, 0.3422, 0.6147], ["O", 0.615, 0.6473, 0.663], ["O", 0.6139, 0.5965, 0.8561], ["O", 0.5068, 0.6672, 0.9187], ["Nb", 0.7051, 0.1106, 0.6487], ["O", 0.6925, 0.918, 0.8737], ["O", 0.329, 0.3498, 0.9105], ["N", 0.1303, 0.3823, 0.8281], ["Nb", 0.8553, 0.0255, 0.9371], ["O", 0.7782, 0.0705, 0.7324], ["O", 0.29, 0.2382, 0.849], ["O", 0.0146, 0.5148, 0.9647], ["N", 0.4823, 0.3392, 0.6609], ["N", 0.6558, 0.3388, 0.6191], ["O", 0.8165, 0.8434, 0.9201], ["O", 0.0246, 0.6456, 0.909], ["O", 0.1267, 0.9923, 0.809], ["Nb", 0.7011, 0.6808, 0.8109], ["O", 0.9245, 0.5916, 0.7812], ["O", 0.9967, 0.8808, 0.6739], ["O", 0.2627, 0.5611, 0.7308], ["N", 0.1523, 0.8412, 0.6207], ["Ba", 0.529, 0.2519, 0.7152], ["O", 0.5388, 0.1117, 0.6686], ["O", 0.0389, 0.313, 0.7519], ["N", 0.8215, 0.6641, 0.6186], ["Nb", 0.938, 0.46, 0.6575], ["Nb", 0.7651, 0.0244, 0.837], ["O", 0.8279, 0.0725, 0.7964], ["Nb", 0.1906, 0.057, 0.7674], ["O", 0.1583, 0.8159, 0.9637], ["O", 0.6209, 0.4709, 0.8041], ["O", 0.964, 0.094, 0.8479], ["O", 0.6671, 0.8276, 0.6133], ["O", 0.6961, 0.4927, 0.7394], ["Ba", 0.9085, 0.7486, 0.7255], ["N", 0.7252, 0.2696, 0.7675], ["N", 0.1605, 0.6922, 0.8187], ["O", 0.195, 0.3526, 0.9651], ["Nb", 0.329, 0.4716, 0.9356], ["O", 0.3719, 0.12, 0.7569], ["O", 0.7721, 0.302, 0.9085], ["O", 0.9854, 0.0104, 0.9649], ["O", 0.9838, 0.1466, 0.9126], ["Nb", 0.2466, 0.4117, 0.7589], ["O", 0.825, 0.157, 0.9646], ["Nb", 0.5572, 0.7276, 0.8636], ["O", 0.8187, 0.154, 0.6146], ["O", 0.4889, 0.5007, 0.6157], ["Nb", 0.4907, 0.8515, 0.9404], ["O", 0.7537, 0.7381, 0.7755], ["O", 0.3465, 0.3617, 0.7367], ["O", 0.33, 0.1679, 0.9652], ["Nb", 0.2592, 0.5576, 0.6917], ["Ba", 0.5685, 0.3394, 0.8724], ["O", 0.6661, 0.321, 0.9651], ["Nb", 0.6855, 0.6586, 0.9364], ["N", 0.3114, 0.182, 0.6189], ["Ba", 0.2038, 0.0452, 0.9238], ["Nb", 0.138, 0.658, 0.9366], ["Nb", 0.2535, 0.5782, 0.8222], ["Nb", 0.3252, 0.3586, 0.6401], ["O", 0.3787, 0.6879, 0.6187], ["O", 0.204, 0.2411, 0.786], ["O", 0.9905, 0.0006, 0.6155], ["Nb", 0.0546, 0.7709, 0.8034], ["O", 0.9886, 0.4873, 0.618], ["O", 0.3439, 0.6749, 0.9655], ["O", 0.8142, 0.6623, 0.9655], ["O", 0.6658, 0.0081, 0.9222], ["O", 0.6764, 0.5315, 0.9121], ["Ba", 0.9813, 0.1185, 0.6947], ["Nb", 0.6402, 0.189, 0.9347], ["O", 0.4846, 0.1549, 0.9138], ["O", 0.3527, 0.642, 0.858], ["Nb", 0.143, 0.1985, 0.827], ["O", 0.073, 0.0384, 0.7373], ["N", 0.8612, 0.2695, 0.6691], ["Nb", 0.8398, 0.1806, 0.7633], ["O", 0.4081, 0.726, 0.6772], ["O", 0.7233, 0.1617, 0.8439], ["Ba", 0.9992, 0.3634, 0.8824], ["O", 0.0983, 0.5761, 0.6814], ["Nb", 0.4807, 0.1902, 0.6377], ["N", 0.2392, 0.3882, 0.6737], ["O", 0.8856, 0.7363, 0.826], ["N", 0.5015, 0.9939, 0.9646], ["Nb", 0.6782, 0.5184, 0.6458]]}, "structure_after_r2scan": {"lattice_angstrom": [[9.228, 5.328, 0.0], [-9.228, 5.328, 0.0], [0.0, 0.0, 47.111]], "sites_fractional": [["Si", 0.0007, 0.4983, 0.5835], ["Si", 0.1667, 0.8325, 0.584], ["Si", 0.9981, 0.0005, 0.5808], ["Si", 0.1664, 0.3348, 0.5802], ["Si", 0.3428, 0.6717, 0.5844], ["Si", 0.3273, 0.1663, 0.5816], ["Si", 0.4981, 0.5003, 0.5801], ["Si", 0.6684, 0.8335, 0.5792], ["Si", 0.5049, 0.0045, 0.582], ["Si", 0.6669, 0.3345, 0.5813], ["Si", 0.8315, 0.6653, 0.5811], ["Si", 0.8321, 0.1643, 0.5804], ["C", 0.1699, 0.6661, 0.5711], ["C", 0.3337, 0.0006, 0.5699], ["C", 0.164, 0.1668, 0.5678], ["C", 0.3336, 0.5029, 0.5682], ["C", 0.5019, 0.837, 0.5684], ["C", 0.4981, 0.3325, 0.5683], ["C", 0.6655, 0.6645, 0.5674], ["C", 0.8339, 0.0001, 0.5671], ["C", 0.668, 0.1694, 0.5679], ["C", 0.8352, 0.5, 0.569], ["C", 1.0, 0.8331, 0.5685], ["C", 0.9992, 0.3334, 0.5686], ["Si", 0.1675, 0.6664, 0.5295], ["Si", 0.3332, 0.9998, 0.5289], ["Si", 0.1663, 0.1664, 0.5279], ["Si", 0.3334, 0.5011, 0.5282], ["Si", 0.4996, 0.8339, 0.5283], ["Si", 0.4994, 0.3328, 0.5282], ["Si", 0.6665, 0.6659, 0.5277], ["Si", 0.8337, 0.0, 0.5276], ["Si", 0.6667, 0.1671, 0.528], ["Si", 0.834, 0.4999, 0.5285], ["Si", 0.0, 0.833, 0.5284], ["Si", 0.9998, 0.3337, 0.5283], ["C", 0.1667, 0.5, 0.515], ["C", 0.3333, 0.8333, 0.515], ["C", 0.1667, 1.0, 0.515], ["C", 0.3333, 0.3333, 0.515], ["C", 0.5, 0.6667, 0.515], ["C", 0.5, 0.1667, 0.515], ["C", 0.6667, 0.5, 0.515], ["C", 0.8333, 0.8333, 0.515], ["C", 0.6667, 1.0, 0.515], ["C", 0.8333, 0.3333, 0.515], ["C", 0.0, 0.6667, 0.515], ["C", 0.0, 0.1667, 0.515], ["Si", 0.1667, 0.5, 0.4748], ["Si", 0.3333, 0.8333, 0.4748], ["Si", 0.1667, 1.0, 0.4748], ["Si", 0.3333, 0.3333, 0.4748], ["Si", 0.5, 0.6667, 0.4748], ["Si", 0.5, 0.1667, 0.4748], ["Si", 0.6667, 0.5, 0.4748], ["Si", 0.8333, 0.8333, 0.4748], ["Si", 0.6667, 1.0, 0.4748], ["Si", 0.8333, 0.3333, 0.4748], ["Si", 0.0, 0.6667, 0.4748], ["Si", 0.0, 0.1667, 0.4748], ["C", 0.1667, 0.6667, 0.4614], ["C", 0.3333, 0.0, 0.4614], ["C", 0.1667, 0.1667, 0.4614], ["C", 0.3333, 0.5, 0.4614], ["C", 0.5, 0.8333, 0.4614], ["C", 0.5, 0.3333, 0.4614], ["C", 0.6667, 0.6667, 0.4614], ["C", 0.8333, 0.0, 0.4614], ["C", 0.6667, 0.1667, 0.4614], ["C", 0.8333, 0.5, 0.4614], ["C", 0.0, 0.8333, 0.4614], ["C", 0.0, 0.3333, 0.4614], ["Si", 0.1667, 0.6667, 0.4213], ["Si", 0.3333, 0.0, 0.4213], ["Si", 0.1667, 0.1667, 0.4213], ["Si", 0.3333, 0.5, 0.4213], ["Si", 0.5, 0.8333, 0.4213], ["Si", 0.5, 0.3333, 0.4213], ["Si", 0.6667, 0.6667, 0.4213], ["Si", 0.8333, 0.0, 0.4213], ["Si", 0.6667, 0.1667, 0.4213], ["Si", 0.8333, 0.5, 0.4213], ["Si", 0.0, 0.8333, 0.4213], ["Si", 0.0, 0.3333, 0.4213], ["C", 1.0, 0.5, 0.4081], ["C", 0.1667, 0.8333, 0.4081], ["C", 0.0, 0.0, 0.4081], ["C", 0.1667, 0.3333, 0.4081], ["C", 0.3333, 0.6667, 0.4081], ["C", 0.3333, 0.1667, 0.4081], ["C", 0.5, 0.5, 0.4081], ["C", 0.6667, 0.8333, 0.4081], ["C", 0.5, 1.0, 0.4081], ["C", 0.6667, 0.3333, 0.4081], ["C", 0.8333, 0.6667, 0.4081], ["C", 0.8333, 0.1667, 0.4081], ["Si", 1.0, 0.5, 0.3679], ["Si", 0.1667, 0.8333, 0.3679], ["Si", 0.0, 0.0, 0.3679], ["Si", 0.1667, 0.3333, 0.3679], ["Si", 0.3333, 0.6667, 0.3679], ["Si", 0.3333, 0.1667, 0.3679], ["Si", 0.5, 0.5, 0.3679], ["Si", 0.6667, 0.8333, 0.3679], ["Si", 0.5, 1.0, 0.3679], ["Si", 0.6667, 0.3333, 0.3679], ["Si", 0.8333, 0.6667, 0.3679], ["Si", 0.8333, 0.1667, 0.3679], ["C", 0.1667, 0.6667, 0.3545], ["C", 0.3333, 0.0, 0.3545], ["C", 0.1667, 0.1667, 0.3545], ["C", 0.3333, 0.5, 0.3545], ["C", 0.5, 0.8333, 0.3545], ["C", 0.5, 0.3333, 0.3545], ["C", 0.6667, 0.6667, 0.3545], ["C", 0.8333, 0.0, 0.3545], ["C", 0.6667, 0.1667, 0.3545], ["C", 0.8333, 0.5, 0.3545], ["C", 0.0, 0.8333, 0.3545], ["C", 0.0, 0.3333, 0.3545], ["H", 0.1667, 0.6667, 0.3318], ["H", 0.3333, 0.0, 0.3318], ["H", 0.1667, 0.1667, 0.3318], ["H", 0.3333, 0.5, 0.3318], ["H", 0.5, 0.8333, 0.3318], ["H", 0.5, 0.3333, 0.3318], ["H", 0.6667, 0.6667, 0.3318], ["H", 0.8333, 0.0, 0.3318], ["H", 0.6667, 0.1667, 0.3318], ["H", 0.8333, 0.5, 0.3318], ["H", 0.0, 0.8333, 0.3318], ["H", 0.0, 0.3333, 0.3318], ["Si", 0.0004, 0.5012, 0.9997], ["Si", 0.1658, 0.8322, 0.9995], ["Si", 0.9977, 0.9998, 0.0004], ["Si", 0.1677, 0.3339, 0.0002], ["Si", 0.3336, 0.6676, 0.0012], ["Si", 0.3322, 0.1661, 0.9986], ["Si", 0.4979, 0.499, 0.0002], ["Si", 0.6644, 0.832, 0.0008], ["Si", 0.4991, 0.9999, 0.0007], ["Si", 0.6663, 0.3309, 0.9999], ["Si", 0.829, 0.6633, 0.0001], ["Si", 0.8307, 0.1639, 0.9997], ["C", 0.1665, 0.6667, 0.0135], ["C", 0.3314, 0.999, 0.013], ["C", 0.1652, 0.1661, 0.0131], ["C", 0.3331, 0.5003, 0.0137], ["C", 0.4994, 0.833, 0.0141], ["C", 0.5003, 0.3336, 0.0127], ["C", 0.6644, 0.6655, 0.0136], ["C", 0.8314, 0.9989, 0.0136], ["C", 0.6667, 0.166, 0.0137], ["C", 0.8327, 0.499, 0.013], ["C", 0.998, 0.8319, 0.0124], ["C", 0.9986, 0.3323, 0.0122], ["Si", 0.1667, 0.6668, 0.0534], ["Si", 0.3327, 0.9997, 0.053], ["Si", 0.1664, 0.1665, 0.0531], ["Si", 0.3334, 0.5, 0.0536], ["Si", 0.4998, 0.8332, 0.0537], ["Si", 0.5001, 0.3333, 0.053], ["Si", 0.666, 0.6662, 0.0535], ["Si", 0.8328, 0.9999, 0.0535], ["Si", 0.6667, 0.1665, 0.0535], ["Si", 0.8331, 0.4996, 0.0532], ["Si", 0.9998, 0.8331, 0.053], ["Si", 0.9995, 0.3329, 0.0529], ["C", 0.1667, 0.5, 0.0667], ["C", 0.3333, 0.8333, 0.0667], ["C", 0.1667, 1.0, 0.0667], ["C", 0.3333, 0.3333, 0.0667], ["C", 0.5, 0.6667, 0.0667], ["C", 0.5, 0.1667, 0.0667], ["C", 0.6667, 0.5, 0.0667], ["C", 0.8333, 0.8333, 0.0667], ["C", 0.6667, 1.0, 0.0667], ["C", 0.8333, 0.3333, 0.0667], ["C", 0.0, 0.6667, 0.0667], ["C", 0.0, 0.1667, 0.0667], ["Si", 0.1667, 0.5, 0.1069], ["Si", 0.3333, 0.8333, 0.1069], ["Si", 0.1667, 1.0, 0.1069], ["Si", 0.3333, 0.3333, 0.1069], ["Si", 0.5, 0.6667, 0.1069], ["Si", 0.5, 0.1667, 0.1069], ["Si", 0.6667, 0.5, 0.1069], ["Si", 0.8333, 0.8333, 0.1069], ["Si", 0.6667, 1.0, 0.1069], ["Si", 0.8333, 0.3333, 0.1069], ["Si", 0.0, 0.6667, 0.1069], ["Si", 0.0, 0.1667, 0.1069], ["C", 0.1667, 0.6667, 0.1203], ["C", 0.3333, 0.0, 0.1203], ["C", 0.1667, 0.1667, 0.1203], ["C", 0.3333, 0.5, 0.1203], ["C", 0.5, 0.8333, 0.1203], ["C", 0.5, 0.3333, 0.1203], ["C", 0.6667, 0.6667, 0.1203], ["C", 0.8333, 0.0, 0.1203], ["C", 0.6667, 0.1667, 0.1203], ["C", 0.8333, 0.5, 0.1203], ["C", 0.0, 0.8333, 0.1203], ["C", 0.0, 0.3333, 0.1203], ["Si", 0.1667, 0.6667, 0.1603], ["Si", 0.3333, 0.0, 0.1603], ["Si", 0.1667, 0.1667, 0.1603], ["Si", 0.3333, 0.5, 0.1603], ["Si", 0.5, 0.8333, 0.1603], ["Si", 0.5, 0.3333, 0.1603], ["Si", 0.6667, 0.6667, 0.1603], ["Si", 0.8333, 0.0, 0.1603], ["Si", 0.6667, 0.1667, 0.1603], ["Si", 0.8333, 0.5, 0.1603], ["Si", 0.0, 0.8333, 0.1603], ["Si", 0.0, 0.3333, 0.1603], ["C", 1.0, 0.5, 0.1736], ["C", 0.1667, 0.8333, 0.1736], ["C", 0.0, 0.0, 0.1736], ["C", 0.1667, 0.3333, 0.1736], ["C", 0.3333, 0.6667, 0.1736], ["C", 0.3333, 0.1667, 0.1736], ["C", 0.5, 0.5, 0.1736], ["C", 0.6667, 0.8333, 0.1736], ["C", 0.5, 1.0, 0.1736], ["C", 0.6667, 0.3333, 0.1736], ["C", 0.8333, 0.6667, 0.1736], ["C", 0.8333, 0.1667, 0.1736], ["Si", 1.0, 0.5, 0.2138], ["Si", 0.1667, 0.8333, 0.2138], ["Si", 0.0, 0.0, 0.2138], ["Si", 0.1667, 0.3333, 0.2138], ["Si", 0.3333, 0.6667, 0.2138], ["Si", 0.3333, 0.1667, 0.2138], ["Si", 0.5, 0.5, 0.2138], ["Si", 0.6667, 0.8333, 0.2138], ["Si", 0.5, 1.0, 0.2138], ["Si", 0.6667, 0.3333, 0.2138], ["Si", 0.8333, 0.6667, 0.2138], ["Si", 0.8333, 0.1667, 0.2138], ["C", 0.1667, 0.6667, 0.2272], ["C", 0.3333, 0.0, 0.2272], ["C", 0.1667, 0.1667, 0.2272], ["C", 0.3333, 0.5, 0.2272], ["C", 0.5, 0.8333, 0.2272], ["C", 0.5, 0.3333, 0.2272], ["C", 0.6667, 0.6667, 0.2272], ["C", 0.8333, 0.0, 0.2272], ["C", 0.6667, 0.1667, 0.2272], ["C", 0.8333, 0.5, 0.2272], ["C", 0.0, 0.8333, 0.2272], ["C", 0.0, 0.3333, 0.2272], ["H", 0.1667, 0.6667, 0.2499], ["H", 0.3333, 0.0, 0.2499], ["H", 0.1667, 0.1667, 0.2499], ["H", 0.3333, 0.5, 0.2499], ["H", 0.5, 0.8333, 0.2499], ["H", 0.5, 0.3333, 0.2499], ["H", 0.6667, 0.6667, 0.2499], ["H", 0.8333, 0.0, 0.2499], ["H", 0.6667, 0.1667, 0.2499], ["H", 0.8333, 0.5, 0.2499], ["H", 0.0, 0.8333, 0.2499], ["H", 0.0, 0.3333, 0.2499], ["O", 0.1827, 0.5226, 0.9201], ["O", 0.4951, 0.5086, 0.9646], ["O", 0.3196, 0.8159, 0.9194], ["N", 0.6884, 0.9349, 0.6644], ["Nb", 0.5547, 0.7559, 0.6464], ["O", 0.4247, 0.5451, 0.7856], ["O", 0.6619, 0.8284, 0.9655], ["Nb", 0.9982, 0.8388, 0.6351], ["O", 0.2278, 0.8393, 0.7637], ["N", 0.8217, 0.5121, 0.6708], ["Nb", 0.8525, 0.4325, 0.7754], ["O", 0.523, 0.0272, 0.6171], ["N", 0.7432, 0.7915, 0.8255], ["O", 0.1809, 0.3408, 0.6149], ["O", 0.626, 0.6428, 0.662], ["O", 0.7416, 0.5851, 0.8535], ["O", 0.4949, 0.6642, 0.9229], ["Nb", 0.7114, 0.1029, 0.6489], ["O", 0.7688, 0.9007, 0.8739], ["O", 0.295, 0.3461, 0.9101], ["N", 0.2064, 0.3694, 0.8256], ["Nb", 0.8497, 0.0071, 0.9381], ["O", 0.847, 0.0202, 0.7408], ["O", 0.3717, 0.2329, 0.8431], ["O", 0.0093, 0.5158, 0.9651], ["N", 0.4917, 0.3371, 0.6613], ["N", 0.6566, 0.3359, 0.6186], ["O", 0.8059, 0.8246, 0.921], ["O", 0.0112, 0.6665, 0.9119], ["O", 0.2116, 0.9833, 0.8057], ["Nb", 0.8297, 0.6704, 0.8123], ["O", 0.0465, 0.5687, 0.7829], ["O", 0.0139, 0.8705, 0.6736], ["O", 0.3032, 0.5452, 0.7323], ["N", 0.1548, 0.8337, 0.6203], ["Ba", 0.6022, 0.2778, 0.7131], ["O", 0.5495, 0.1085, 0.6687], ["O", 0.1112, 0.2795, 0.7477], ["N", 0.8238, 0.6596, 0.6179], ["Nb", 0.953, 0.4513, 0.6587], ["Nb", 0.8691, 0.009, 0.8397], ["O", 0.9719, 0.0685, 0.8011], ["Nb", 0.275, 0.0441, 0.7645], ["O", 0.1575, 0.8197, 0.9645], ["O", 0.7379, 0.4633, 0.8036], ["O", 0.0646, 0.0849, 0.8531], ["O", 0.6715, 0.8244, 0.6134], ["O", 0.8192, 0.4727, 0.7395], ["Ba", 0.0139, 0.733, 0.723], ["N", 0.8307, 0.2475, 0.7746], ["N", 0.2783, 0.6997, 0.8187], ["O", 0.1856, 0.3505, 0.9656], ["Nb", 0.3154, 0.4726, 0.9365], ["O", 0.4602, 0.1247, 0.7549], ["O", 0.7983, 0.2926, 0.9093], ["O", 0.9832, 0.0007, 0.9654], ["O", 0.9825, 0.1207, 0.9132], ["Nb", 0.3215, 0.4001, 0.757], ["O", 0.8217, 0.1489, 0.9644], ["Nb", 0.669, 0.7043, 0.8633], ["O", 0.8233, 0.1482, 0.6147], ["O", 0.4908, 0.4971, 0.6159], ["Nb", 0.4835, 0.8459, 0.9393], ["O", 0.9019, 0.7292, 0.7771], ["O", 0.4368, 0.3794, 0.7337], ["O", 0.331, 0.1683, 0.9652], ["Nb", 0.2688, 0.5403, 0.6939], ["Ba", 0.6239, 0.3238, 0.8725], ["O", 0.6722, 0.3185, 0.9651], ["Nb", 0.6707, 0.6439, 0.9379], ["N", 0.3169, 0.176, 0.6191], ["Ba", 0.2152, 0.0451, 0.9236], ["Nb", 0.1264, 0.6626, 0.9372], ["Nb", 0.3471, 0.5625, 0.8212], ["Nb", 0.3285, 0.3505, 0.6394], ["O", 0.3806, 0.6846, 0.6186], ["O", 0.2831, 0.2302, 0.7823], ["O", 0.9939, 0.9958, 0.6159], ["Nb", 0.1618, 0.7609, 0.8016], ["O", 0.9945, 0.4835, 0.6187], ["O", 0.3403, 0.674, 0.9658], ["O", 0.8047, 0.6478, 0.9655], ["O", 0.6647, 0.9937, 0.9211], ["O", 0.6467, 0.5354, 0.9068], ["Ba", 0.0068, 0.0974, 0.6961], ["Nb", 0.661, 0.1867, 0.9362], ["O", 0.5082, 0.1571, 0.9146], ["O", 0.4695, 0.6131, 0.8542], ["Nb", 0.2142, 0.1834, 0.8237], ["O", 0.1595, 0.0243, 0.734], ["N", 0.8665, 0.2592, 0.6704], ["Nb", 0.9362, 0.1509, 0.7678], ["O", 0.4071, 0.7057, 0.6769], ["O", 0.8234, 0.1455, 0.8427], ["Ba", 0.0379, 0.3337, 0.8825], ["O", 0.0993, 0.5552, 0.6873], ["Nb", 0.4868, 0.1873, 0.6383], ["N", 0.2441, 0.374, 0.6742], ["O", 0.0093, 0.7239, 0.8291], ["N", 0.5066, 0.99, 0.9646], ["Nb", 0.6883, 0.5135, 0.6451]]}, "definitions": "The barrier for holes is the channel's valence edge less the insulator's, and that for electrons is the insulator's conduction edge less the channel's. By our own rule, the glass's valence edge passes over one filled level for every 20 anions, which in oxides usually puts it 0.2 to 0.7 eV under the highest, and with nitrogen can put it further. Its conduction edge passes over up to as many empty levels that are spread over fewer than ten atoms.", "run_times": ["r²SCAN and HSE06 on the channel's crystal (8 atoms): 8 s on 16 vCPUs (Intel Xeon).", "melt, quench and vibrations of the glass with PET-MAD, 6 runs (105 atoms): 2,653 to 2,904 s each on 4 vCPUs (AMD EPYC).", "r²SCAN relaxation of the glass in the DFT code, 6 runs (105 atoms): 193 to 1,558 s each on 16 vCPUs (AMD EPYC, Intel Xeon).", "levels of the glass in the DFT code, once with HSE06 and twice with dielectric-dependent PBE0, 6 runs (105 atoms): 345 to 548 s each on 16 vCPUs (AMD EPYC, Intel Xeon).", "melt and quench of the insulator on the channel with PET-MAD, 10 runs (269 atoms): 1,257 to 3,657 s each on 16 vCPUs (AMD EPYC).", "r²SCAN relaxation of the stack in the DFT code, 10 runs (365 atoms): 200 to 943 s each on 16 vCPUs (AMD EPYC, Intel Xeon)."]}